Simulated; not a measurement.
{"formula": "Bi6TeO12", "space_group": "R-3", "property": "point defect", "of": {"defect": "interstitial Bi"}, "method": {"name": "DD-RSH-CAM supercell at one k-point, with the atoms held where r²SCAN+rVV10 left them after a search in PBEsol, and corrected for its size", "program": "VASP 6.6.1, with our DFT code for the band gap and the permittivities, and pydefect 0.10.1 for the correction", "known_error": "This sort of defect wasn't checked systematically, but donors' levels deeper than 0.1 eV were 0.4 eV from measured ones on average, and anion vacancies' 0.2 eV."}, "notes": ["Charges from +5 to +1 were calculated, in a supercell of 76 atoms whose images lie 10.4 Å apart. There, at one mean-value k-point, away from Γ, VASP relaxed 19 defect structures with PBEsol, and then, with r²SCAN+rVV10, the best at each charge that the defect held. A relaxation stops, often at its first step in the second functional, once it is predicted to gain under 4 meV more in the first or 8 meV in the second, and that gain is counted. One that runs out of steps may have up to 50 meV left. The size correction (after Kumagai and Oba) uses a static permittivity of 21 to 40 by axis.", "Only its likeliest places were calculated, so a lower one may have been missed. Only the nearest neighbours are listed, so longer bonds may be left out.", "In our tests on nine oxides of Zn, Cd or main-group metals, DD-RSH-CAM's gap was always wider than the measured one, by 0.7 eV on average. So this gap may be too wide, and levels may lie nearer one edge or both than is given.", "The remaining notes are on the crystal's structure and ground state.", "Without spin–orbit coupling, a wide gap in r²SCAN+rVV10 of an oxide of Bi is typically within about 10% of the measured edge of absorption.", "With spin–orbit coupling a gap in r²SCAN+rVV10 is usually too narrow, so it needn't be nearer the real one than the gap without."], "caution": "Some of these results are doubtful; see the notes after them.", "values": {"host_band_gap_eV": 4.14, "stable_charges": null, "transition_levels": [{"charges": "+5/+3", "above_valence_band_eV": null, "below_conduction_band_eV": null}, {"charges": "+3/+1", "above_valence_band_eV": 2.54, "below_conduction_band_eV": 1.6}, {"charges": "+1/0", "above_valence_band_eV": null, "below_conduction_band_eV": null}]}, "structure": {"cell": {"a": 10.41, "c": 9.317}, "sites": [["Bi", "18f", 0.0465, 0.2393, 0.6558], ["Te", "3a", 0, 0, 0], ["O", "18f", 0.0428, 0.172, 0.8845], ["O", "18f", 0.039, 0.2019, 0.3902]], "relaxed_in": "r²SCAN+rVV10", "starting_structure": "a calculated one from the Open Quantum Materials Database"}, "ground_state": {"method": "r²SCAN+rVV10", "program": "our DFT code", "energy_above_hull_meV_per_atom": 17, "magnetic_order": "none"}, "notes_on_the_results": {"notes": ["VASP then ran DD-RSH-CAM on five of the defect's structures and on the perfect cell, with the atoms held. Those are the states that were stable in r²SCAN or might become so, and the hybrid hasn't tested any other charge. The valence-band top is the perfect cell's highest level, moved by r²SCAN's step from its k-point to the true top, and the gap of 4.1 eV is DD-RSH-CAM's by our DFT code. These values leave out spin–orbit coupling, which narrows the ground state's gap by 0.23 eV. DD-RSH-CAM's share of exact exchange falls from 100% at short range to 18% at long range, which is the inverse of the crystal's electronic permittivity, and is half way between at 0.4 Å.", "The study in r²SCAN has these doubts. At a charge of +5, but for the move of the valence-band top to HSE06's, holes are bound hardly more deeply than in the perfect crystal, if at all, and may lie on the host. So that charge isn't counted. Whether a charge more positive than +3 is stable isn't known, since that turns on an energy that this method can't give. No charge more negative than +1 was calculated. The defect may rearrange again to take more carriers, so which of those are stable isn't known. The hybrid ran only on its structures, so a level beside a charge of +5 and 0 isn't settled here either.", "As the Fermi level rises through the gap, the defect's charge seems to go from +5 to +3, then +1, then 0. (+5/+3) isn't settled, and came out 1.06 eV above the valence-band top and 3.07 eV below the conduction-band bottom. It takes more than one electron at once (negative U), and there the charge +4 lies 0.36 eV higher. (+3/+1) lies 2.54 eV above the valence-band top and 1.60 eV below the conduction-band bottom. It takes more than one electron at once (negative U), and there the charge +2 lies 0.74 eV higher. (+1/0) isn't settled: at a charge of 0, its electron might trap itself in so polar a crystal, and no distortion that would trap it was calculated. It isn't known whether the defect can turn negative.", "Counting from the valence-band top, the study from r²SCAN+rVV10's energies, in HSE06's gap of 3.5 eV, has (+5/+3) at 0.64 eV; (+3/+1) at 1.89 eV; (+1/0) not settled. That puts (+5/+3) 2.89 eV and (+3/+1) 1.63 eV below HSE06's conduction-band bottom. Not all of that study's levels are settled.", "At a charge of +3, it has 6 O at 2.25 to 2.41 Å. At a charge of +1, it has 6 O at 2.35 to 2.40 Å. At a charge of +5, it has 6 O at 2.11 Å.", "At a charge of +1, DD-RSH-CAM leaves a force of 1.0 eV/Å, net of any in the perfect cell, on an atom, so that state might gain up to some tenths of an eV by relaxing.", "At a charge of +5 the correction for the cell's size is 3.1 eV. It takes the charge as a point, and hasn't been tested here at so high a charge, so what rests on that state is less sure than usual."]}, "run_times": {"this_property": ["Our DFT code, r²SCAN DFPT permittivity and Born charges with their ground state (19 atoms, 54 k-points, further k-points of its own for the field's response): 12 s on 16 vCPUs (AMD EPYC).", "Our DFT code, RPA@r²SCAN dielectric matrix at one q-point with its ground state (19 atoms, 4 k-points, 1,216 empty bands, 150 eV screening cutoff): 25 s on 16 vCPUs (AMD EPYC).", "Our DFT code, DD-RSH-CAM single point (19 atoms, 54 k-points): 69 s on 16 vCPUs (AMD EPYC).", "Our DFT code, DD-RSH-CAM's screened stand-in single point with band energies (19 atoms, 54 k-points, bands at 3 k-points): 2.2 min on 16 vCPUs (AMD EPYC).", "Our DFT code, r²SCAN single point (19 atoms, 54 k-points): 9 s on 4 vCPUs (AMD EPYC).", "Our DFT code, r²SCAN single point (19 atoms, 144 k-points): 9 s on 16 vCPUs (AMD EPYC).", "Our DFT code, r²SCAN single point with band energies, 3 runs (19 atoms, 54 k-points): from 9 s (bands at 48 k-points) to 12 s (bands at 68 k-points) on 16 vCPUs (AMD EPYC), summing to 30 s.", "Our DFT code, r²SCAN single point with band energies (19 atoms, 80 k-points, bands at 4 k-points): 12 s on 4 vCPUs (AMD EPYC).", "Our DFT code, HSE06 single point with band energies (19 atoms, 54 k-points, bands at 3 k-points): 1.8 min on 16 vCPUs (AMD EPYC).", "Our DFT code, r²SCAN DFPT Γ-point phonons, permittivity and Born charges with their ground state (19 atoms, 54 k-points, further k-points of its own for the field's response): 49 s on 16 vCPUs (AMD EPYC).", "pydefect, finite-size charge corrections, 29 runs: 2 to 3 s each on 4 vCPUs, summing to 70 s.", "Its runs, timed or not, include those on the perfect crystal, and the semilocal search for the defect's structures."]}}